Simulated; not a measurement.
{"formula": "Y3Fe5O12", "space_group": "Ia-3d", "property": "the elastic constants, and the bulk, shear and Young's moduli, in a hybrid", "method": {"name": "small strains in a hybrid, starting from the crystal as relaxed in B3LYP", "program": "dft", "run_in": "B3LYP", "as_run": ["The DFT code strained the relaxed crystal in B3LYP. Its stresses aren't corrected for its coarse k-mesh, since r²SCAN may not hold this insulator's state."], "in_general": "The crystal is strained slightly along each independent direction, in the hybrid that relaxed it and its own magnetic order. Each cell's atoms are relaxed on a coarse k-mesh, and r²SCAN's change of stress on a fine one corrects for that, except in a magnetic or correlated insulator, or where a strain nearly closes r²SCAN's gap. The moduli are Hill's means at 0 K. The DFT code relaxes the crystal and each strained cell's atoms, and gives the stresses. Our own scripts combine them and fit the constants."}, "caution": "Some of these results are doubtful; see the notes after them.", "structure": {"cell": {"a": 12.469}, "sites": [["Y", "24c", 0.125, 0, 0.25], ["Fe", "16a", 0, 0, 0], ["Fe", "24d", 0.375, 0, 0.25], ["O", "96h", 0.0268, 0.0558, 0.651]], "relaxed_in": "B3LYP", "starting_structure": "a measured one from the Crystallography Open Database"}, "values": {"bulk_modulus_in_GPa": 156, "shear_modulus_in_GPa": 76, "Young's_modulus_in_GPa": 197}, "notes_on_the_results": {"notes": ["The DFT code strained the relaxed crystal in B3LYP. Its stresses aren't corrected for its coarse k-mesh, since r²SCAN may not hold this insulator's state.", "Elastic constants in GPa (atoms relaxed under strains of about 1%): C₁₁ = 256, C₁₂ = 105, C₄₄ = 76.8.", "A polycrystal, by Hill's mean: bulk modulus 156 GPa, shear modulus 76.4 GPa, Young's modulus 197 GPa, Poisson's ratio 0.29."]}, "run_times": {"this_calculation": ["B3LYP relaxation in a fixed cell for the elastic constants, 3 runs (80 atoms, 2 k-points, spin-polarised): from 4.8 min (1 step) to 33 min (8 steps) on 32 vCPUs (AMD EPYC), summing to 58 min."]}}